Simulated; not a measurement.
{"formula": "Tl2AgF6", "space_group": "P4_2/mnm", "property": "relaxed structure and formation energy", "method": {"name": "r²SCAN", "program": "our DFT code", "known_error": "On oxides and halides in our tests, it missed measured formation enthalpies by 0.07 eV per atom and volumes by 1% on average. Its competing phases and elements may have used any of our builds. Put on one zero, their energies agreed within 0.13 meV per atom in nine of ten, but about one magnetic run in fifty ended in another state."}, "notes": ["A learned potential took the relaxation's first steps, and DFT finished it. No distortion of lower symmetry was looked for, except any that an order of spins or orbitals brings, so the crystal may be unstable against one.", "The values with spin–orbit coupling rest on a further run, with no atom moved. All the others leave it out. In our tests on six compounds, our DFT code and VASP differed by 0.01 eV per atom on average in the coupling's effect on the formation energy.", "The hull is built from a list of measured and predicted phases of these elements, in the same method. Most of those were relaxed by a learned potential and then loosely by DFT, which in a few left the potential's cell as it was.", "In our tests the cohesive energies of 22 transition metals missed by 0.4 eV per atom on average, and a compound carries its elements' errors in proportion.", "Without spin–orbit coupling, which lowers free atoms of Tl, Pb, Bi and Po, the cohesive energy is too high.", "The states at the Fermi level are averaged over about 0.1 eV.", "A label such as F1 counts that element's sites, in the structure's order.", "The formation energy is relative to hcp Tl, fcc Ag and F₂ molecules.", "Our list of phases has no other structure of this formula, so none was compared."], "caution": "Some of these results are doubtful; see the notes after them.", "values": {"formation_energy_eV_per_atom": -1.761, "energy_above_hull_meV_per_atom": 82, "cohesive_energy_eV_per_atom": 3.13, "band_gap_eV": 0.0, "states_at_fermi_level_per_eV_per_atom": 0.14, "unenhanced_sommerfeld_coefficient_mJ_per_K2_per_mol_of_atoms": 0.34, "density_g_per_cm3": 6.85, "volume_Å3_per_atom": 17.0, "magnetic_order": "none", "formation_energy_with_spin_orbit_eV_per_atom": -1.727, "band_gap_with_spin_orbit_eV": 0.0, "states_at_fermi_level_with_spin_orbit_per_eV_per_atom": 0.14, "dimensions_of_bonding": 3, "is_polar": false, "nearest_neighbours_Å": {"Tl–F": 2.24, "Ag–F": 2.34}, "neighbours": {"Tl": "6 F (2 at 2.24, 2 at 2.27 and 2 at 2.29 Å) [TlF₆ octahedron, angles 75 to 101°]", "Ag": "6 F (2 at 2.34 and 4 at 2.47 Å) [AgF₆ octahedron, angles 75 to 105°]", "F1": "2 Tl at 2.29 Å and 1 Ag at 2.34 Å", "F2": "2 Tl at 2.24 and 2.27 Å and 1 Ag at 2.47 Å"}, "shortest_distances_of_other_pairs_Å": {"Tl–Tl": 3.63, "Tl–Ag": 3.65}, "lowest_mixture_of_other_formulas": [{"formula": "TlAg2F5", "space_group": "Pnma", "share_of_atoms": 0.444, "formation_energy_eV_per_atom": -1.617, "structure_is_from": "Alexandria"}, {"formula": "Tl2F5", "space_group": "P6_3mc", "share_of_atoms": 0.389, "formation_energy_eV_per_atom": -2.025, "structure_is_by_analogy": true}, {"formula": "TlF2", "space_group": "C2/c", "share_of_atoms": 0.167, "formation_energy_eV_per_atom": -2.018, "structure_is_from": "OQMD"}], "energy_above_that_mixture_meV_per_atom": 82}, "structure": {"cell": {"a": 5.289, "c": 10.939}, "sites": [["Tl", "4e", 0, 0, 0.3341], ["Ag", "2a", 0, 0, 0], ["F", "4f", 0.3127, 0.3127, 0], ["F", "8j", 0.2986, 0.2986, 0.3215]], "relaxed_in": "r²SCAN", "before_relaxation": {"source": "a calculated one from the Alexandria database", "space_group": "P4_2/mnm", "cell": {"a": 5.386, "c": 11.069}, "sites": [["Tl", "4e", 0, 0, 0.3337], ["Ag", "2a", 0, 0, 0], ["F", "4f", 0.3126, 0.3126, 0], ["F", "8j", 0.2989, 0.2989, 0.3226]]}}, "notes_on_the_results": {"notes": ["Through its 6 F, Tl shares edges with 1 Tl and 1 Ag, and corners with 4 Tl (Tl–F–Tl 135°) and 4 Ag. Through its 6 F, Ag shares edges with 2 Tl, and corners with 8 Tl.", "The relaxed crystal is itself among the listed phases, one from Alexandria.", "No lower state came from starting with parallel spins.", "Its electrons could fill whole bands, but these overlap the next by at least 1.72 eV.", "In our runs, under 1% of the halogen-rich crystals that began from a measured structure were metals without moments. So the real crystal may distort, split its valences or take moments, and have a gap, though HSE06 seldom opened one in such a metal's own structure."]}, "run_times": {"relaxation_and_ground_state": ["The learned potential PET-MAD, first guess at the structure, which DFT may not use (18 atoms): 15 s on 4 vCPUs (AMD EPYC).", "Our DFT code, r²SCAN single point, 5 runs (18 atoms): from 14 s (64 k-points, light settings) to 33 s (294 k-points) on 4 vCPUs (Intel Xeon), summing to 1.8 min.", "Our DFT code, r²SCAN relaxation (18 atoms, 128 k-points, 6 steps): 16 s on 16 vCPUs (Intel Xeon).", "Our DFT code, r²SCAN single point with band energies (18 atoms, 144 k-points, bands at 91 k-points): 21 s on 16 vCPUs (Intel Xeon).", "Our DFT code, r²SCAN single point with density of states (18 atoms, 64 k-points, 512-point k-mesh for the density of states): 17 s on 16 vCPUs (Intel Xeon).", "Our DFT code, r²SCAN+SOC single point with density of states (18 atoms, 64 k-points, 512-point k-mesh for the density of states): 43 s on 16 vCPUs (Intel Xeon).", "Together these used 34 vCPU-minutes."]}}